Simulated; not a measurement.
{"formula": "BaSrMgCl6", "space_group": "P-31c", "property": "refractive index and optical absorption", "method": {"name": "r²SCAN+rVV10 by independent particles, moved to HSE06's gap, without excitons, local fields, phonons or spin–orbit coupling", "program": "dft", "known_error": "In our tests on 54 crystals with direct gaps over 1.2 eV, it missed the refractive index measured below the gap by 3% on average, while Abbe numbers were about a quarter too high, and absorption near the edge was often only half the measured."}, "notes": ["The onsets rest on HSE06's gap, which is too narrow in such halides, and leave out excitons, which lower a real edge and so take back part of that error. In our tests on five, that gap lay from 1.5 eV under the measured edge of absorption to 0.3 above it.", "The remaining notes are on the crystal's structure and ground state.", "The gap of a halide in r²SCAN+rVV10 is typically 25 to 35% too narrow, by our tests."], "structure": {"cell": {"a": 7.034, "c": 12.682}, "sites": [["Ba", "2b", 0, 0, 0], ["Sr", "2c", "1/3", "2/3", 0.25], ["Mg", "2d", "2/3", "1/3", 0.25], ["Cl", "12i", 0.0384, 0.3798, 0.6347]], "relaxed_in": "r²SCAN+rVV10", "starting_structure": "a calculated one from the Alexandria database"}, "values": {"refractive_index_at_long_wavelengths": 1.65, "electronic_permittivity": 2.72, "refractive_index_at_589_nm": 1.67, "refractive_index_at_589_nm_by_polarisation": {"across c": 1.68, "along c": 1.66}, "birefringence_at_long_wavelengths": 0.018, "birefringence_at_589_nm": 0.02, "abbe_number": 48, "onset_of_direct_absorption_at_1_per_μm_eV": 6.93, "onset_above_band_gap_eV": 0.21, "onset_of_direct_absorption_at_10_per_μm_eV": 7.39, "direct_absorption_at_589_nm_per_μm": 0, "efficiency_of_an_ideal_solar_cell_0.5_μm_thick_by_direct_absorption_percent": 0.0}, "ground_state": {"method": "r²SCAN+rVV10", "program": "dft", "energy_above_hull_meV_per_atom": 82, "magnetic_order": "none"}, "notes_on_the_results": {"notes": ["Every transition is moved up by 0.77 eV, which makes the least direct gap 6.72 eV, as in HSE06. That is also its band gap.", "The transition across r²SCAN+rVV10's least direct gap, at Γ, is allowed: its Kane energy 2|p|²/m is 1.43 eV, as a mean over polarisations (0.00 across c and 4.3 along c).", "Some polarisation reaches 1 per μm at 6.75 eV, and at 6.96 eV all of them do, a spread of 0.22 eV. By axis, it is first reached at 6.96 eV across c and 6.75 eV along c.", "Up to 14 eV, the mean ε₂, smoothed by 0.1 eV, has peaks of 4.8 at 9.0 eV and 3.3 at 11.2 eV."]}, "run_times": {"this_property": ["HSE06 single point with band energies (18 atoms, 12 k-points, bands at 2 k-points): 19 s on 16 vCPUs (Intel Xeon).", "r²SCAN+rVV10 single point with independent-particle optics (18 atoms, 48 k-points, 195 bands, k·p interpolation between the k-points): 2.6 min on 4 vCPUs (Intel Xeon).", "r²SCAN+rVV10 single point with independent-particle optics (18 atoms, 48 k-points, 1 k-point for the optics, 79 empty bands): 57 s on 4 vCPUs (Intel Xeon).", "Together these used 19 vCPU-minutes."]}}